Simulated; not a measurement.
{"fragment": "Si(CH3)(N(CH3)2)", "formula": "SiC3H9N", "face": "Mo(110)", "about": "Part of a network of reactions for the thermal atomic layer deposition of Mo on itself. The slab was cut from the crystal at rev-vdW-DF2's lattice (a = 3.149 Å), and is 6.7 Å thick, with its lowest 50% of atoms held. In rev-vdW-DF2's tests of this slab with Cl, CO and an adatom, a finer k-mesh than the energies' moved an energy of adsorption by up to 0.03 eV (1.5%), a wider cell (where the site was the same) by 0.02 eV (0.8%), and more held layers by 0.02 eV (0.9%), where the percentages are of those energies' mean size. ", "method": "Plane-wave PAW DFT. rev-vdW-DF2 made the structures and vibrations, from starts that learned potentials proposed, and r²SCAN+rVV10, optB88-vdW and RPBE are single points on those structures. optB88-vdW is close kin to rev-vdW-DF2, so their agreement shows little, and RPBE has no dispersion, so it binds large fragments too weakly. A star marks what is adsorbed. Each fragment is alone in its cell on a clean face, where a film that grows is crowded and rough. Energies are electronic, with no zero-point energy unless they say so. The slab is Mo64, with its lowest 32 atoms held, in a cell of 1.12 nm² by 25 Å, with a dipole correction. Its k-mesh is 2×2 shifted for structures and 3×3 for energies, which are extrapolated from a Gaussian smearing of 0.2 eV. Each energy had a search for lower electronic states. rev-vdW-DF2's also tested for a magnet, and the other methods have spin only where it found one. Free molecules and solids were relaxed in rev-vdW-DF2 too, in cells and meshes of their own, and each method has one cutoff for them and the slab. Atoms count as bonded within 1.22 times the sum of their covalent radii plus 0.1 Å, and hollows of different stacking aren't told apart. Wavenumbers are with the slab held still, so by the reduced mass the stretch of a bond to one of its atoms is too low, by up to about half where that atom is much the lighter.", "search": "The learned potential PET-MAD relaxed 112 starts, which were made by docking it at random sites. It then tried 96 changes to the lowest. Another learned potential relaxed 144 more starts. DFT relaxed 5 of the proposed structures.", "known_errors": ["Against 9 binding energies of H, O and small molecules on Ru, Rh and Ir, derived from measurements, the mean absolute error was 0.33 eV (29% of the mean size) in rev-vdW-DF2, 0.49 (43%) in r²SCAN+rVV10, 0.33 (29%) in optB88-vdW and 0.29 (25%) in RPBE. In rev-vdW-DF2, all of them were too strong. RPBE's error is mostly that of NH₃ and two alkanes, which it binds too weakly or not at all. In rev-vdW-DF2, 7 differences between them of over 0.2 eV (0.61 on average) were 25% off, and 100% had the right sign. So rev-vdW-DF2 missed our pass mark (0.2 eV and 25%, with differences under 50% off and 85% right in sign). Trends between faces are barely tested. No measured case had a halogen, a precursor or a large ligand, or was on Mo or a compound.", "A random 75 early fragments were searched again, about three times as hard and from another seed. In rev-vdW-DF2 that found a state over 0.1 eV lower (3% of a mean formation energy) in 6 of them, by at most 0.8 eV. The larger ones among them had had about 50 to 65 starts on PET-MAD, where later ones have 112."], "first_starts_that_became_something_else_on_PET-MAD": {"SiN(CH3)2* + CH3*": 1}, "formation_energy_eV": {"reaction": "3 CH4(g) + SiH4(g) + NH3(g) → Si(CH3)(N(CH3)2)* + 5 H2(g)", "rev-vdW-DF2": -0.27, "r²SCAN+rVV10": -0.17, "optB88-vdW": -0.24, "RPBE": 1.47, "range": "1.74 eV, 324% of their mean size (0.10 eV without RPBE)", "signs": "differ, but only by RPBE's"}, "in_rev-vdW-DF2": {"bonded": "Si to 4 Mo; N to 1 Mo", "bonds_to_the_slab_Å": {"Si5–Mo(s)": [2.55, 2.55, 2.7, 3.12], "N6–Mo(s)": [2.26]}, "own_bonds_Å": {"C1–Si5": 1.9, "Si5–N6": 1.89, "N6–C7": 1.48, "N6–C11": 1.48}, "bader_charge_e": -0.29, "bader_charges_e": {"C1": -0.69, "Si5": 1.06, "N6": -1.33, "C7": 0.3, "C11": 0.3}, "work_function_eV": {"clean": 4.84, "with_it": 4.15}, "d_band_centre_of_the_bonded_atoms_when_clean_eV": -0.21, "largest_move_of_a_slab_atom_Å": 0.16, "wavenumbers_cm-1": "62 74 82 122 149 159 183 197 239 266 288 308 352 447 505 667 705 761 892 1004 1067 1104 1120 1188 1208 1368 1389 1394 1394 1404 1423 1426 1439 2871 2877 2927 2931 2932 2962 2964 3006 3020", "poses_and_their_eV_above_it_on_the_structures_mesh": [["Si to 4 Mo; N to 1 Mo", 0.0], ["Si to 3 Mo; N to 1 Mo", 0.0], ["Si to 3 Mo; N to 1 Mo", 0.25]], "structure_Å": "C1 0.00 0.00 3.63; H2 -0.32 -0.89 4.20; H3 -0.88 0.64 3.48; H4 0.74 0.56 4.23; Si5 0.72 -0.49 1.95; N6 2.21 -1.55 2.40; C7 3.30 -0.85 3.12; H8 3.04 -0.74 4.19; H9 3.46 0.14 2.68; H10 4.24 -1.43 3.05; C11 1.92 -2.81 3.12; H12 2.77 -3.50 3.05; H13 1.03 -3.29 2.68; H14 1.72 -2.60 4.19; Mo(s) 2.36 -1.66 0.15; Mo(s) 1.43 0.99 0.00; Mo(s) -0.44 -1.66 0.00; Mo(s) -1.31 0.94 0.04"}, "run_times": ["a search for a fragment's poses with the learned potential PET-MAD (78 atoms): 385 s on 16 vCPUs (Intel Xeon).", "relaxations with a learned potential, and not DFT (78 atoms): 23 s on one shared H100.", "rev-vdW-DF2 relaxation of a slab, 6 runs (64 to 78 atoms): 29 to 398 s each on 16 vCPUs (AMD EPYC, Intel Xeon).", "rev-vdW-DF2 single point on a slab, with a search for lower electronic states, 4 runs (64 to 78 atoms): 20 to 682 s each on 16 vCPUs (AMD EPYC, Intel Xeon).", "r²SCAN+rVV10 single point on a slab, with a search for lower electronic states, 2 runs (64 to 78 atoms): 166 to 217 s each on 16 vCPUs (AMD EPYC).", "optB88-vdW single point on a slab, with a search for lower electronic states, 2 runs (64 to 78 atoms): 41 to 177 s each on 16 vCPUs (AMD EPYC, Intel Xeon).", "RPBE single point on a slab, with a search for lower electronic states, 2 runs (64 to 78 atoms): 40 to 45 s each on 16 vCPUs (AMD EPYC).", "rev-vdW-DF2 force constants of an adsorbate by finite differences in the DFT code, 3 runs (78 atoms): 426 to 1,372 s each on 16 vCPUs (AMD EPYC, Intel Xeon)."]}